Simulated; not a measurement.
{"formula": "Ag3ZnF7", "space_group": "Cm", "property": "lattice thermal conductivity", "of": {"temperature_K": 300}, "method": {"name": "harmonic phonons by finite displacements in r²SCAN", "program": "Our DFT code for the forces and phonopy 4.13 for the interpolation, with our own scripts for the force constants and sums", "known_error": "In our tests of r²SCAN, 11 of 136 crystals with a measured structure had an imaginary mode, and in 7 crystals whose lowest mode was at 20i to 73i cm⁻¹, VASP's lay within 9 cm⁻¹ of it."}, "notes": ["Wavevectors q are in the reciprocal axes of the conventional cell.", "The remaining notes are on the crystal's structure and ground state.", "r²SCAN can choose the wrong magnetic order, or give one to a crystal that really has none."], "caution": "The crystal's structure or ground state is in some doubt; see the notes after the results.", "values": {"conductivity_W_per_m_K": null}, "structure": {"cell": {"a": 7.563, "b": 7.767, "c": 5.572, "beta": 114.2}, "sites": [["Ag", "2a", 0, 0, 0], ["Ag", "4b", 0.0077, 0.2745, 0.5018], ["Zn", "2a", 0.5036, 0, 0.9999], ["F", "2a", 0.3341, 0, 0.1947], ["F", "2a", 0.6621, 0, 0.778], ["F", "2a", 0.9959, 0, 0.4585], ["F", "4b", 0.1429, 0.3019, 0.2446], ["F", "4b", 0.3713, 0.2045, 0.7591]], "relaxed_in": "r²SCAN", "starting_structure": "a calculated one from the Alexandria database"}, "ground_state": {"method": "r²SCAN", "program": "our DFT code", "energy_above_hull_meV_per_atom": 63, "magnetic_order": "antiferromagnetic"}, "notes_on_the_results": {"notes": ["No conductivity was calculated, since the Boltzmann equation needs every phonon to be real.", "There are imaginary modes at 3 of the 6 wavevectors that were calculated. The lowest calculated mode is 44i cm⁻¹ at q = (1/2, 1/2, 1/2). It has 54% of its kinetic energy on F and 43% on Ag. F moves furthest. So the crystal would distort at 0 K, unless zero-point motion prevents it. Heat can make such a structure stable, which harmonic phonons can't show.", "The remaining notes are on the crystal's structure and ground state.", "Started from a learned potential's guess instead, DFT relaxes the crystal into another form, with space group P-1 and 13.65 Å³ per atom, which is 5 meV per atom lower.", "Without a U, the gap in r²SCAN of a compound with moments on an open d shell can be several times too narrow."]}, "run_times": {"this_property": ["Our DFT code, r²SCAN single point, 162 runs (spin-polarised): from 25 s (11 atoms, 384 k-points) to 84 s (22 atoms, 192 k-points) on 16 vCPUs (AMD EPYC), summing to 2.4 h.", "Our DFT code, PBEsol+U single point, 4 runs (11 atoms, spin-polarised): from 9 s (36 k-points, light settings) to 17 s (60 k-points) on 4 vCPUs (AMD EPYC), summing to 53 s.", "Our DFT code, PBEsol+U single point (11 atoms, 245 k-points, spin-polarised): 25 s on 16 vCPUs (AMD EPYC).", "Our DFT code, PBEsol+U search for the lowest filling of the orbitals, 2 runs (11 atoms, 18 k-points, spin-polarised, light settings): 8 to 10 s each on 4 vCPUs (AMD EPYC).", "Our DFT code, PBEsol+U relaxation (11 atoms, 60 k-points, spin-polarised, 7 steps): 13 s on 16 vCPUs (AMD EPYC).", "Our DFT code, PBEsol+U single point with band energies, 2 runs (11 atoms, 245 k-points, spin-polarised): 23 s (bands at 81 k-points) and 33 s (bands at 217 k-points) on 16 vCPUs (AMD EPYC).", "Our DFT code, PBEsol+U DFPT permittivity and Born charges with their ground state (11 atoms, 144 k-points, further k-points of its own for the field's response, spin-polarised): 42 s on 16 vCPUs (AMD EPYC).", "phonopy, phonon spectrum and thermal properties from given force constants (11 atoms): 7 s on 4 vCPUs (Intel Xeon).", "phonopy, phonon density of states from given force constants (11 atoms): 4 s on 4 vCPUs (Intel Xeon).", "Together these used 40 vCPU-hours."]}}